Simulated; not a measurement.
{"formula": "C14H11ClF3N", "space_group": "P-1", "property": "electric field gradients and quadrupole couplings", "method": {"name": "r²SCAN+rVV10", "program": "dft", "known_error": "In our tests on 74 crystals, 83 quadrupole couplings of various elements lay typically 10% from the measured ones, and within 25% four times in five, though small ones can be far off."}, "notes": ["The gradients are for atoms at rest. Vzz is the tensor's principal value of largest size. A coupling is the size of eQVzz/h, for the isotope's tabulated quadrupole moment Q (Stone, IAEA, INDC(NDS)-0833, 2021). A site's number counts its element's sites in the structure's order.", "Our tests had no ²H, and no ¹⁴N in a molecule. Where water or a CH₃, NH₃ or NH₄ group turns, a measured coupling is an average, and can be far smaller.", "The remaining notes are on the crystal's structure and ground state.", "In a crystal of molecules, the gap in r²SCAN+rVV10 was typically 35 to 45% narrower than by G₀W₀ in our tests."], "caution": "Some of these results are doubtful; see the notes after them.", "values": {"sites": {"C1": {"Vzz_1e21_V_per_m2": 3.01, "asymmetry": 0.18}, "C2": {"Vzz_1e21_V_per_m2": 2.92, "asymmetry": 0.14}, "C3": {"Vzz_1e21_V_per_m2": 3.02, "asymmetry": 0.17}, "C4": {"Vzz_1e21_V_per_m2": -3.47, "asymmetry": 0.83}, "C5": {"Vzz_1e21_V_per_m2": -3.73, "asymmetry": 0.8}, "C6": {"Vzz_1e21_V_per_m2": 3.06, "asymmetry": 0.13}, "C7": {"Vzz_1e21_V_per_m2": 3.11, "asymmetry": 0.12}, "C8": {"Vzz_1e21_V_per_m2": -1.92, "asymmetry": 0.75}, "C9": {"Vzz_1e21_V_per_m2": 3.0, "asymmetry": 0.24}, "C10": {"Vzz_1e21_V_per_m2": 2.58, "asymmetry": 0.01}, "C11": {"Vzz_1e21_V_per_m2": 3.88, "asymmetry": 0.11}, "C12": {"Vzz_1e21_V_per_m2": -4.16, "asymmetry": 0.06}, "C13": {"Vzz_1e21_V_per_m2": 3.03, "asymmetry": 0.46}, "C14": {"Vzz_1e21_V_per_m2": 2.94, "asymmetry": 0.52}, "H1": {"Vzz_1e21_V_per_m2": 2.88, "asymmetry": 0.06, "isotope": "2H", "quadrupole_coupling_size_MHz": 0.199, "highest_NQR_line_MHz": 0.152}, "H2": {"Vzz_1e21_V_per_m2": 2.81, "asymmetry": 0.07, "isotope": "2H", "quadrupole_coupling_size_MHz": 0.194, "highest_NQR_line_MHz": 0.149}, "H3": {"Vzz_1e21_V_per_m2": 2.82, "asymmetry": 0.06, "isotope": "2H", "quadrupole_coupling_size_MHz": 0.195, "highest_NQR_line_MHz": 0.149}, "H4": {"Vzz_1e21_V_per_m2": 2.84, "asymmetry": 0.07, "isotope": "2H", "quadrupole_coupling_size_MHz": 0.196, "highest_NQR_line_MHz": 0.15}, "H5": {"Vzz_1e21_V_per_m2": 2.87, "asymmetry": 0.07, "isotope": "2H", "quadrupole_coupling_size_MHz": 0.198, "highest_NQR_line_MHz": 0.152}, "H6": {"Vzz_1e21_V_per_m2": 2.73, "asymmetry": 0.1, "isotope": "2H", "quadrupole_coupling_size_MHz": 0.189, "highest_NQR_line_MHz": 0.146}, "H7": {"Vzz_1e21_V_per_m2": 2.71, "asymmetry": 0.08, "isotope": "2H", "quadrupole_coupling_size_MHz": 0.187, "highest_NQR_line_MHz": 0.144}, "H8": {"Vzz_1e21_V_per_m2": 2.73, "asymmetry": 0.04, "isotope": "2H", "quadrupole_coupling_size_MHz": 0.189, "highest_NQR_line_MHz": 0.143}, "H9": {"Vzz_1e21_V_per_m2": 2.9, "asymmetry": 0.07, "isotope": "2H", "quadrupole_coupling_size_MHz": 0.2, "highest_NQR_line_MHz": 0.154}, "H10": {"Vzz_1e21_V_per_m2": 2.81, "asymmetry": 0.07, "isotope": "2H", "quadrupole_coupling_size_MHz": 0.194, "highest_NQR_line_MHz": 0.149}, "H11": {"Vzz_1e21_V_per_m2": 2.67, "asymmetry": 0.11, "isotope": "2H", "quadrupole_coupling_size_MHz": 0.185, "highest_NQR_line_MHz": 0.144}, "N": {"Vzz_1e21_V_per_m2": 1.96, "asymmetry": 0.35, "isotope": "14N", "quadrupole_coupling_size_MHz": 0.971, "highest_NQR_line_MHz": 0.813}, "Cl": {"Vzz_1e21_V_per_m2": -0.79, "asymmetry": 0.44, "Vzz_axis": "at 66° to the line to its nearest atom, an H", "isotope": "35Cl", "quadrupole_coupling_size_MHz": 1.56, "highest_NQR_line_MHz": 0.805}, "F1": {"Vzz_1e21_V_per_m2": 27.3, "asymmetry": 0.07}, "F2": {"Vzz_1e21_V_per_m2": 27.3, "asymmetry": 0.05}, "F3": {"Vzz_1e21_V_per_m2": 27.3, "asymmetry": 0.07}}}, "structure": {"cell": {"a": 4.919, "b": 7.336, "c": 16.857, "alpha": 91.68, "beta": 91.49, "gamma": 93.91}, "sites": [["C", "2i", 0.0345, 0.2205, 0.31], ["C", "2i", 0.0253, 0.4267, 0.6319], ["C", "2i", 0.0707, 0.5756, 0.1095], ["C", "2i", 0.0617, 0.9471, 0.1274], ["C", "2i", 0.1202, 0.3315, 0.9306], ["C", "2i", 0.1575, 0.4656, 0.4054], ["C", "2i", 0.1458, 0.6717, 0.7276], ["C", "2i", 0.1856, 0.2884, 0.3767], ["C", "2i", 0.1822, 0.4936, 0.6985], ["C", "2i", 0.2545, 0.8599, 0.1696], ["C", "2i", 0.2618, 0.6693, 0.1619], ["C", "2i", 0.3655, 0.1668, 0.4205], ["C", "2i", 0.3758, 0.3791, 0.7357], ["C", "2i", 0.4559, 0.5637, 0.203], ["H", "2i", 0.057, 0.0823, 0.2879], ["H", "2i", 0.0454, 0.0932, 0.1288], ["H", "2i", 0.0668, 0.4286, 0.101], ["H", "2i", 0.0484, 0.289, 0.6089], ["H", "2i", 0.2761, 0.5191, 0.4569], ["H", "2i", 0.2662, 0.079, 0.95], ["H", "2i", 0.2578, 0.7259, 0.7805], ["H", "2i", 0.2766, 0.3958, 0.9703], ["H", "2i", 0.4035, 0.9421, 0.206], ["H", "2i", 0.3819, 0.2415, 0.7101], ["H", "2i", 0.4606, 0.4248, 0.1792], ["N", "2i", 0.1212, 0.1495, 0.9204], ["Cl", "2i", 0.4147, 0.7861, 0.937], ["F", "2i", 0.2399, 0.0928, 0.4835], ["F", "2i", 0.4388, 0.0253, 0.3745], ["F", "2i", 0.4032, 0.7436, 0.5507]], "relaxed_in": "r²SCAN+rVV10", "starting_structure": "a measured one from the Crystallography Open Database"}, "ground_state": {"method": "r²SCAN+rVV10", "program": "dft", "energy_above_hull_meV_per_atom": 221, "magnetic_order": "none"}, "notes_on_the_results": {"notes": ["By Löwdin's projections, Cl's p orbital along the axis of Vzz holds 1.93 electrons, and the two across it 1.91 each on average. These counts move charge from anions to cations, so they compare only between sites with like neighbours, and to about 0.03 electron. In our tests an imbalance of under 0.2 electron followed the gradient poorly.", "Where the asymmetry is near 1, Vzz's sign and axis say little.", "The remaining notes are on the crystal's structure and ground state.", "Its volume ends 5% smaller than in the measured structure from which it began. The calculation leaves out thermal and zero-point expansion."]}, "run_times": {"this_property": ["r²SCAN+rVV10 single point with electric field gradients (60 atoms, 70 k-points): 17 s on 16 vCPUs (AMD EPYC).", "r²SCAN+rVV10 single point (60 atoms, 70 k-points): 25 s on 16 vCPUs (AMD EPYC).", "Together these used 11 vCPU-minutes."]}}